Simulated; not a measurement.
{"formula": "Na3CeCl7", "space_group": "Cm", "property": "effective masses", "method": {"name": "r²SCAN+rVV10 without spin–orbit coupling or phonons, as the bare bands' conductivity masses, averaged over each edge's carriers at 300 K", "program": "The DFT code and BoltzTraP2 26.3.1"}, "notes": ["A carrier's mass is the harmonic mean over directions.", "The distance to the next band is the least at one k-point, among the states within 0.1 eV of the edge.", "Values are capped at 50 mₑ. A heavier mass is only rough, and the interpolation's noise can make it far too light.", "Coordinates of k are in the reciprocal axes of the conventional cell."], "caution": "Some of these results are doubtful; see the notes after them.", "structure": {"cell": {"a": 8.553, "b": 10.443, "c": 6.922, "beta": 114.92}, "sites": [["Na", "2a", 0, 0, 0], ["Na", "4b", 0.0642, 0.2552, 0.5951], ["Ce", "2a", 0.4937, 0, 0.0536], ["Cl", "2a", 0.1559, 0, 0.7277], ["Cl", "2a", 0.3289, 0, 0.2995], ["Cl", "2a", 0.6528, 0, 0.7992], ["Cl", "4b", 0.2267, 0.3419, 0.3404], ["Cl", "4b", 0.4177, 0.2434, 0.8913]], "relaxed_in": "r²SCAN+rVV10", "starting_structure": "a calculated one from the Alexandria database"}, "values": {"electron_mass_mₑ": "over 50", "electron_masses_by_direction_mₑ": {"at 20° from [101]": "over 50", "along b": "over 50", "at 6° from [10−1]": "over 50"}, "electron_density_of_states_mass_mₑ": 47, "effective_density_of_conduction_states_at_300_K_per_cm3": 8.1e+21, "conduction_bottom_at": "zone-boundary point k = (0, 1, 0)", "distance_to_the_next_conduction_band_eV": 0.03, "hole_mass_mₑ": 3.5, "hole_masses_by_direction_mₑ": {"at 11° from [101]": 2.3, "along b": 2.7, "at 2° from [10−1]": 25}, "hole_density_of_states_mass_mₑ": 4.1, "effective_density_of_valence_states_at_300_K_per_cm3": 2.1e+20, "valence_top_at": "zone-boundary point k = (0, 0, 0.5)", "distance_to_the_next_valence_band_eV": 0.37}, "ground_state": {"method": "r²SCAN+rVV10", "program": "dft", "energy_above_hull_meV_per_atom": 40, "magnetic_order": "none"}, "notes_on_the_results": {"notes": ["The conduction band comes within 0.02 eV of its bottom at the zone-boundary point k = (0, 0, 0.5) too.", "Electrons, whose edge lies at the zone-boundary point k = (0, 1, 0): 2900 mₑ at 20° from [101], 3100 along b and 7500 at 6° from [10−1], with a harmonic mean of 3800. Their band comes within 0.02 eV of that edge at the zone-boundary point k = (0, 0, 0.5), where the gap counts as direct. Their density-of-states mass, with all bands and valleys, is 47.1 mₑ. At the edge's own wavevector, the next band lies 0.04 eV higher. Among the states within 0.1 eV of the edge, that vertical distance falls to about 0.03 eV.", "The gap of these bands, 1.02 eV, is well under HSE06's with spin–orbit coupling, 2.04, so their edges may be other states than the real ones, or have other shapes.", "The conduction band may be cerium's 4f, which r²SCAN misplaces.", "The remaining notes are on the crystal's structure and ground state.", "The crystal's relaxation moved far from the starting structure.", "At its size, the gap in r²SCAN+rVV10 is typically 20 to 40% too narrow, by our tests, and can be under half the real one."], "on_the_method": {"known_error": "We have no test on bands as narrow as its electrons' and holes', whose masses depend strongly on the functional, and whose real carriers often hop as small polarons."}}, "run_times": {"this_property": ["r²SCAN+rVV10 single point with band energies, 4 runs (11 atoms, 36 k-points): from 8 s (bands at 231 k-points) to 15 s (bands at 320 k-points) on 16 vCPUs, summing to 47 s.", "BoltzTraP2, band interpolation and Boltzmann transport (11 atoms, 10 bands, 255 irreducible k-points): 4 s on 4 vCPUs (AMD EPYC).", "Together these used 13 vCPU-minutes."]}}